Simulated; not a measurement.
{"step": "Rh(acac)3* → Rh(CH3C(O)CHC(CH2)O)(acac)2* + H*", "covered_by": "O*, 10 in the cell, or 5.6 a nm²", "abbreviations": {"acac": "acetylacetonate, C5H7O2"}, "face": "Rh(211)", "about": "Part of a network of reactions for the thermal atomic layer deposition of Rh on itself. The slab was cut from the crystal at rev-vdW-DF2's lattice (a = 3.811 Å), and is 8.4 Å thick, with its lowest 50% of atoms held. It has (111) terraces three atoms wide, between (100) steps. In rev-vdW-DF2's tests of this slab with Cl, CO and an adatom, a finer k-mesh than the energies' moved an energy of adsorption by up to 0.02 eV (1.3%), a wider cell (where the site was the same) by 0.006 eV (0.4%), and more held layers by 0.03 eV (1.7%), where the percentages are of those energies' mean size. The clean slab has no moment in rev-vdW-DF2, but r²SCAN+rVV10 has a magnetic state that is 2 meV an atom lower, which isn't used.", "method": "Plane-wave PAW DFT in our DFT code. rev-vdW-DF2 made the structures and vibrations, from starts that learned potentials proposed, and r²SCAN+rVV10, optB88-vdW and RPBE are single points on those structures. optB88-vdW is close kin to rev-vdW-DF2, so their agreement shows little. RPBE has no dispersion, so it binds large fragments too weakly, to the slab and to each other. A star marks what is adsorbed. Energies are electronic, with no zero-point energy unless they say so. PET-MAD ran with D3 dispersion. The slab is Rh120, with its lowest 60 atoms held, in a cell of 1.78 nm² by 30 Å, with a dipole correction. Its k-mesh is 2×2 shifted for structures and 2×2 shifted for energies, which are extrapolated from a Gaussian smearing of 0.2 eV. Each energy had a search for lower electronic states. rev-vdW-DF2's also tested for a magnet, and the other methods have spin only where it found one. In a bond or a structure the slab's atoms are marked (s) and the layer's (l), and z is from the slab's highest atom under the layer alone. Atoms count as bonded within 1.22 times the sum of their covalent radii plus 0.1 Å, and hollows of different stacking aren't told apart. Wavenumbers are with the slab held still, so by the reduced mass the stretch of a bond to one of its atoms is too low, by up to about half where that atom is much the lighter. The layer is held still too, so the stretch of a heavy atom's bond to one of its light atoms can be several times too low. The layer's copies are spectators, and whatever the equation names is added to them. Every structure has that same count, which stay whole on the slab but are arranged anew, and its energy is taken against the layer alone, as its own search arranged it, which needn't be the lowest way. What is added can squeeze the spectators into the rest of a small cell, which can cost more than on a wide face at this coverage. Only a metal atom that is added, bare or in a complex, may bond to spectators, and not if one of its ligands is their like. Any other bond to one counts as another species, and so as another step. Whether such a layer would form, or last at a process's temperature, isn't tested here. Each reactant and product is at its lowest found, in a cell of its own with the whole layer. But Rh(acac)3* was sought by landing the free molecule, so a lower form may lie behind a barrier. A path may pass through such a form, and the values still count from the given one.", "the_layer_alone_in_rev-vdW-DF2": {"copies_by_their_bonds": {"O to 3 Rh": 10}}, "search": "The learned potential PET-MAD began 18 scans and 40 guesses with the bonds half made, tried tops in 64 further arrangements of the spectators, and refined the lowest. DFT tried 3 of its lowest paths, and a lower one may exist. Moves between sites, of the spectators too, are taken to be faster than the step.", "known_errors": ["Against 15 barriers of small molecules on Ru, Rh, Ir and NiAl, derived from measurements (three are those of functionals that match molecular beams, one of them RPBE), the mean absolute error was 0.41 eV (46% of the mean size) in rev-vdW-DF2, 0.50 (55%) in r²SCAN+rVV10, 0.35 (39%) in optB88-vdW and 0.16 (18%) in RPBE. On average rev-vdW-DF2 put the 7 from the gas 0.56 eV (77%) too low, the 5 splittings on the surface 0.29 eV (31%) too low and the 3 recombinations 0.28 eV (22%) too high. In rev-vdW-DF2, 29 differences between them of over 0.2 eV (0.87 on average) were 58% off, and 86% had the right sign. So rev-vdW-DF2 missed our pass mark (0.2 eV and 25%, with differences under 50% off and 85% right in sign). RPBE met it. Trends between faces are barely tested. No measured case had a halogen, a precursor or a large ligand, or was on Mo or a silicide.", "In all 26 whole reactions that were checked against tabulated enthalpies (of metal halides, carbonyls and RuO₄), all four methods put the way from the gaseous precursor to the film too far uphill, by a mean 1.6 to 1.9 eV a molecule (47% to 57% of the mean size). Their spread doesn't show this error, and how it's shared among the steps is unknown.", "That check is of clean faces. Among spectators only two values were checked, water's binding among O on Ru and CO's barrier to burning among O on Rh (with 0.44 of a layer, against the measured 0.5), and the mean absolute error was 0.18 eV (20% of the mean size) in rev-vdW-DF2, 0.33 (37%) in r²SCAN+rVV10, 0.18 (21%) in optB88-vdW and 0.27 (30%) in RPBE. These are too few for a pass.", "A lower arrangement may exist. A fragment that is no step's reactant has seldom had such a start.", "Of 161 random states and tops on covered faces, a search twice as long from another seed found one lower by over 0.1 eV for 29 (18%), by 1.12 eV at most, and only a higher one for 25. It found one for 1 of the 2 that had none.", "In 14 random cases with no spin in the narrower cells, VASP's r²SCAN+rVV10 gave the saddles' heights over their two ends within 0.008 eV of this program's on average (1.0% of their mean size), and 0.04 eV at worst."], "outcome": "The top is a saddle that was converged on DFT's forces, with a negative curvature along its mode. DFT relaxations from its two sides gave the structures before and after it. Those could stop at 0.05 eV/Å, so either may be a shelf and no true minimum.", "top_above_the_reactants_eV": {"covered": {"rev-vdW-DF2": 0.53, "r²SCAN+rVV10": 0.46, "optB88-vdW": 0.64, "RPBE": 0.84, "range": "0.38 eV, 62% of their mean size (0.18 eV without RPBE)"}, "clean": {"rev-vdW-DF2": 0.41, "r²SCAN+rVV10": 0.23, "optB88-vdW": 0.62, "RPBE": 1.32}}, "top_above_the_free_molecule_eV": {"covered": {"rev-vdW-DF2": -0.94, "r²SCAN+rVV10": -1.48, "optB88-vdW": -1.19, "RPBE": 1.73, "range": "3.21 eV, 240% of their mean size (0.54 eV without RPBE)", "signs": "differ, but only by RPBE's"}, "clean": {"rev-vdW-DF2": -2.41, "r²SCAN+rVV10": -3.26, "optB88-vdW": -2.36, "RPBE": 1.34}}, "rise_of_the_top_from_the_clean_face_eV": {"rev-vdW-DF2": 1.47, "r²SCAN+rVV10": 1.78, "optB88-vdW": 1.17, "RPBE": 0.39, "range": "1.39 eV, 116% of their mean size (0.61 eV without RPBE)", "signs": "agree"}, "rates": {"about": "By transition-state theory, at kT/h over the highest in free energy of the top and the two sides, with no tunnelling, diffusion or count of equivalent paths. Where two fragments meet, a constant is per site, and is to be multiplied by both coverages. The adsorbate's atoms vibrate harmonically on a rigid slab, with imaginary modes and those under 50 cm⁻¹ raised to that, which understates the entropy of what is loosely bound. They leave out the layer's own vibrations and the entropy of its arrangements. The products apart have no energy here, so no rise to them is counted.", "°C": [200, 300, 400], "forward": {"rev-vdW-DF2_zero_point_change_to_the_top_eV": -0.15, "rev-vdW-DF2_prefactor_over_the_top_at_300_°C_per_s": "1.0e+12", "log10_rate_constant_per_s": {"rev-vdW-DF2": [7.9, 8.7, 9.2], "r²SCAN+rVV10": [8.6, 9.2, 9.7], "optB88-vdW": [6.7, 7.7, 8.3], "RPBE": [4.6, 5.9, 6.8], "range": [4.0, 3.3, 2.9], "range_without_RPBE": [1.9, 1.5, 1.4]}}, "from_the_gas": {"about": "Of an ideal gas that is trapped at every collision, and then either leaves or takes this step, on 15 sites a nm². It assumes a free way to where the path begins, which may be a ready hole in the layer, so the real chance may be orders of magnitude lower.", "collisions_per_site_and_s_at_10_Pa": [4000.0, 3700.0, 3400.0], "log10_chance_per_collision_if_the_way_in_is_free": {"rev-vdW-DF2": [0.0, -0.1, -0.6], "r²SCAN+rVV10": [0.0, 0.0, 0.0], "optB88-vdW": [0.0, 0.0, 0.0], "RPBE": [-25.8, -22.7, -20.5], "range": [25.8, 22.7, 20.5], "range_without_RPBE": [0.0, 0.1, 0.6]}}}, "in_rev-vdW-DF2": {"apart": {"Rh(acac)3*": "C to 1 Rh"}, "along_the_path": {"before": {"eV_against_the_top_on_the_structures_mesh": -0.53, "parting_C2–H4_Å": 1.11, "bonded": "C to 1 Rh"}, "top": {"eV_against_the_top_on_the_structures_mesh": 0.0, "parting_C2–H4_Å": 1.53, "bonded": "C to 1 Rh (×2); H to 2 Rh"}, "after": {"eV_against_the_top_on_the_structures_mesh": -0.3, "parting_C2–H4_Å": 2.38, "bonded": "C to 1 Rh (×2); H to 2 Rh"}}, "at_the_top": {"bonds_to_the_slab_Å": {"C2–Rh(s)": [2.25], "H4–Rh(s)": [1.71, 1.91], "C36–Rh(s)": [2.31]}, "own_bonds_Å": {"C2–C6": 1.49, "Rh1–O7": 1.99, "C6–O7": 1.28, "C6–C8": 1.41, "C8–C10": 1.41, "C10–C11": 1.5, "Rh1–O15": 1.99, "C10–O15": 1.28, "C16–C20": 1.51, "Rh1–O21": 2.01, "C20–O21": 1.28, "C20–C22": 1.4, "C22–C24": 1.4, "C24–C25": 1.51, "Rh1–O29": 2.0, "C24–O29": 1.28, "C30–C34": 1.5, "Rh1–O35": 2.01, "C34–O35": 1.27, "C34–C36": 1.44, "C36–C38": 1.45, "C38–C39": 1.5, "Rh1–O43": 2.01, "C38–O43": 1.27}, "bader_charge_e": 0.26, "bader_charges_e": {"Rh1": 1.44, "C2": -0.14, "C6": 0.75, "O7": -1.04, "C8": -0.07, "C10": 0.74, "C11": 0.02, "O15": -1.03, "C16": 0.02, "C20": 0.75, "O21": -1.05, "C22": -0.05, "C24": 0.75, "C25": 0.02, "O29": -1.04, "C30": -0.0, "C34": 0.81, "O35": -1.03, "C36": -0.12, "C38": 0.8, "C39": 0.01, "O43": -1.04}, "work_function_eV": {"the_layer_alone": 5.63, "with_it": 4.34}, "wavenumbers_cm-1": "740i 18 26 36 45 46 52 60 75 81 87 106 111 124 129 138 149 151 170 196 200 204 216 221 223 245 248 253 258 270 280 296 329 340 351 361 420 431 435 446 458 475 505 535 544 585 615 630 635 652 661 683 686 688 718 771 793 813 836 915 926 929 930 941 956 971 997 1004 1005 1009 1013 1017 1018 1019 1019 1049 1096 1166 1195 1197 1215 1248 1256 1300 1342 1346 1347 1349 1377 1381 1390 1400 1405 1406 1417 1418 1421 1422 1428 1433 1445 1458 1462 1487 1493 1507 1514 1529 1546 2783 2938 2943 2958 2958 2960 2964 3003 3014 3015 3015 3044 3048 3049 3055 3057 3058 3070 3112 3114", "to_the_nearest_spectators_Å": ["H9–O(l) 2.24", "H33–O(l) 2.36", "H5–O(l) 2.49"], "structure_Å": "Rh1 0.00 0.00 3.96; C2 -1.33 3.26 1.68; H3 -0.92 4.27 1.58; H4 -1.01 2.83 0.24; H5 -2.27 3.24 2.26; C6 -0.38 2.31 2.32; O7 -0.88 1.17 2.60; C8 0.93 2.74 2.59; H9 1.22 3.71 2.18; C10 1.88 2.10 3.41; C11 3.26 2.69 3.54; H12 3.32 3.70 3.12; H13 3.56 2.71 4.60; H14 3.98 2.04 3.01; O15 1.70 1.04 4.10; C16 1.24 -2.10 7.46; H17 0.77 -3.07 7.27; H18 2.30 -2.20 7.19; H19 1.16 -1.86 8.53; C20 0.59 -1.05 6.59; O21 0.75 -1.26 5.33; C22 -0.10 0.01 7.18; H23 -0.13 0.02 8.27; C24 -0.78 1.06 6.53; C25 -1.49 2.11 7.34; H26 -1.37 1.95 8.42; H27 -1.10 3.10 7.08; H28 -2.56 2.10 7.09; O29 -0.87 1.24 5.27; C30 1.64 -3.34 2.03; H31 2.28 -3.52 2.91; H32 2.32 -2.89 1.27; H33 1.24 -4.29 1.66; C34 0.58 -2.35 2.40; O35 1.01 -1.19 2.69; C36 -0.80 -2.76 2.45; H37 -0.94 -3.85 2.36; C38 -1.84 -2.12 3.21; C39 -3.22 -2.73 3.27; H40 -3.63 -2.58 4.28; H41 -3.21 -3.79 3.00; H42 -3.87 -2.20 2.56; O43 -1.70 -1.06 3.89; Rh(s) -2.70 2.79 -0.04; Rh(s) -0.55 3.05 -1.59; Rh(s) -1.35 -2.37 0.24; O(l) 2.45 4.90 0.73; O(l) 0.49 -6.01 0.22; O(l) -4.14 3.98 0.79"}}, "notes": ["In RPBE the reactant lies above the free molecule at this structure, so barriers and rates from that state mean little there."], "doubts": ["The barrier to getting through the layer from the gas has no estimate here, and may be what limits this step."], "run_times": ["a search for a fragment's layers with the learned potential PET-MAD (160 atoms): 5,590 s on 16 vCPUs (Intel Xeon).", "anneals by molecular dynamics, and relaxations with a learned potential, and not DFT (130 atoms): 33 s on one shared H100.", "relaxations with a learned potential, and not DFT (130 atoms): 1 s on one shared H100.", "rev-vdW-DF2 relaxation of a slab in our DFT code, 4 runs (130 atoms): 107 to 210 s each on 16 vCPUs (AMD EPYC, Intel Xeon).", "rev-vdW-DF2 single point on a slab in our DFT code, with a search for lower electronic states, 4 runs (130 to 173 atoms): 101 to 1,204 s each on 16 vCPUs (AMD EPYC, Intel Xeon).", "a search for a fragment's poses with the learned potential PET-MAD (163 atoms): 2,488 s on 16 vCPUs (AMD EPYC).", "a search for a step's saddles with the learned potential PET-MAD, 2 runs (163 to 173 atoms): 1,530 to 1,863 s each on 16 vCPUs (AMD EPYC, Intel Xeon).", "a search for a fragment's poses among spectators with the learned potential PET-MAD (173 atoms): 1,231 s on 16 vCPUs (AMD EPYC).", "rev-vdW-DF2 search for a saddle and its ends in our DFT code, with the learned potential PET-MAD choosing the steps (173 atoms): 4,105 s on 16 vCPUs (AMD EPYC).", "r²SCAN+rVV10 single point on a slab in our DFT code, with a search for lower electronic states, 2 runs (130 to 173 atoms): 459 to 635 s each on 16 vCPUs (Intel Xeon).", "optB88-vdW single point on a slab in our DFT code, with a search for lower electronic states, 2 runs (130 to 173 atoms): 178 to 209 s each on 16 vCPUs (Intel Xeon).", "RPBE single point on a slab in our DFT code, with a search for lower electronic states, 2 runs (130 to 173 atoms): 77 to 122 s each on 16 vCPUs (AMD EPYC).", "rev-vdW-DF2 force constants of an adsorbate by finite differences in our DFT code, 8 runs (173 atoms): 1,986 to 8,137 s each on 16 vCPUs (AMD EPYC, Intel Xeon)."]}